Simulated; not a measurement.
{"formula": "Ag2FeGeSe4", "space_group": "Pmn2_1", "property": "phonon spectrum", "method": {"name": "harmonic phonons by finite displacements in r²SCAN", "program": "The DFT code for the forces and phonopy 4.13 for the interpolation, with our own scripts for the force constants and sums", "known_error": "In our tests of r²SCAN on magnetic insulators, mostly with a U, the highest optical frequency at Γ, without any longitudinal shift, was typically 1% from the measured one and at worst 35% (17 crystals), and the entropy, which lacks the spins' part, up to 22% too low (4)."}, "notes": ["The force constants are from frozen waves at 8 distinct wavevectors, on a superlattice that is at least 13 Å across.", "Its magnetic state has less symmetry than its space group, as has any distortion that comes with it, which can split modes, and where it makes two kinds of one named point, the softer is listed.", "The LO–TO splitting is from Born charges and ε∞ found by perturbation theory with PBEsol+U, on the crystal as relaxed in PBEsol+U, with a U of 3.5 eV on Fe, so the longitudinal modes and the highest frequency are less sure than the rest.", "The optical frequencies at Γ are without the shift of the longitudinal modes.", "The sums over the modes are given whether or not the crystal survives to each temperature, and leave out anharmonicity, thermal expansion and the spins' part.", "An instability between the calculated wavevectors could be missed, as could a weak one to a uniform strain.", "The Debye temperature is that of a Debye spectrum with the same mean frequency, and can lie far from the usual one, which rests on the sound waves.", "The dispersion's lines are in the reciprocal axes of the conventional cell, and run from Γ up to the wave that doubles the primitive cell. A point with * is interpolated, which is least sure for the lowest branches, and can make a real mode imaginary. At ζ = 0 the longitudinal modes have their shift for that direction. The moments make some equivalent directions unlike. Each line is only one of those, and its indices don't say which.", "Wavevectors q are in the reciprocal axes of the conventional cell.", "The remaining notes are on the crystal's structure and ground state.", "r²SCAN can choose the wrong magnetic order, or give one to a crystal that really has none."], "caution": "Some of these results are doubtful; see the notes after them.", "structure": {"cell": {"a": 7.962, "b": 7.293, "c": 6.824}, "sites": [["Ag", "4b", 0.2431, 0.1775, 0], ["Fe", "2a", 0, 0.3468, 0.4731], ["Ge", "2a", 0, 0.6626, 0.9816], ["Se", "2a", 0, 0.3674, 0.8316], ["Se", "2a", 0, 0.6487, 0.3323], ["Se", "4b", 0.2526, 0.1713, 0.3828]], "relaxed_in": "r²SCAN", "starting_structure": "a calculated one from the Materials Cloud three-dimensional crystals database, as copied in the data set Massive Atomic Diversity"}, "values": {"has_imaginary_modes": false, "highest_frequency_cm-1": 277, "optical_frequencies_at_gamma_cm-1": [29, 33, 40, 42, 43, 46, 47, 47, 55, 59, 62, 72, 77, 79, 94, 115, 119, 126, 128, 131, 134, 139, 143, 144, 155, 157, 159, 162, 170, 172, 178, 181, 189, 210, 212, 214, 216, 238, 240, 244, 248, 254, 257, 259, 266], "highest_longitudinal_frequency_at_gamma_cm-1": 275, "frequencies_at_zone_boundary_cm-1": {"q = (0, 1/2, 0)": [22, 27, 31, 33, 35, 35, 37, 40, 42, 53, 55, 60, 62, 67, 70, 76, 81, 87, 112, 112, 127, 129, 133, 134, 137, 141, 149, 152, 160, 161, 162, 171, 174, 175, 181, 186, 209, 212, 214, 215, 235, 239, 244, 249, 256, 256, 261, 277], "q = (0, 0, 1/2)": [26, 26, 32, 32, 37, 37, 43, 43, 48, 48, 51, 51, 58, 58, 71, 71, 94, 94, 118, 118, 125, 125, 126, 126, 137, 137, 155, 155, 164, 164, 170, 170, 171, 171, 185, 185, 211, 211, 217, 217, 237, 237, 246, 246, 262, 262, 266, 266], "q = (1/2, 1/2, 0)": [27, 27, 30, 30, 34, 35, 44, 44, 58, 58, 61, 61, 69, 69, 81, 81, 96, 96, 110, 110, 115, 115, 134, 134, 145, 145, 150, 150, 160, 160, 163, 163, 171, 171, 181, 181, 212, 213, 215, 216, 236, 237, 248, 248, 254, 255, 266, 266], "q = (1/2, 0, 0)": [28, 28, 31, 31, 36, 36, 41, 41, 47, 47, 57, 58, 74, 75, 79, 79, 92, 92, 112, 112, 119, 119, 137, 137, 140, 140, 149, 149, 160, 161, 167, 167, 168, 168, 182, 183, 213, 213, 217, 218, 238, 238, 248, 249, 256, 256, 261, 261], "q = (1/2, 1/2, 1/2)": [30, 30, 33, 33, 38, 38, 46, 46, 52, 52, 56, 56, 70, 70, 80, 80, 111, 111, 116, 116, 119, 119, 120, 120, 148, 148, 150, 150, 160, 160, 162, 162, 169, 169, 182, 182, 214, 214, 216, 216, 235, 235, 252, 252, 256, 256, 266, 266], "q = (1/2, 0, 1/2)": [30, 30, 33, 33, 42, 42, 44, 44, 50, 50, 55, 55, 69, 69, 81, 81, 104, 104, 110, 110, 119, 119, 124, 124, 147, 147, 151, 151, 162, 162, 164, 164, 170, 170, 182, 182, 215, 215, 217, 217, 237, 237, 251, 251, 254, 254, 265, 265], "q = (0, 1/2, 1/2)": [30, 30, 35, 35, 38, 38, 40, 40, 48, 48, 55, 55, 61, 61, 69, 69, 100, 100, 113, 113, 122, 122, 128, 128, 139, 139, 157, 157, 163, 163, 165, 165, 174, 174, 184, 184, 211, 211, 216, 216, 236, 236, 247, 247, 260, 260, 269, 269]}, "dispersion_cm-1": {"(ζ, 0, 0)": {"ζ = 0": [0, 0, 0, 29, 33, 40, 42, 44, 46, 47, 47, 55, 59, 62, 72, 77, 79, 94, 115, 119, 126, 129, 131, 134, 140, 143, 144, 155, 157, 159, 162, 171, 172, 178, 181, 189, 212, 214, 215, 216, 238, 240, 247, 254, 255, 257, 259, 266], "ζ = 1/4*": [15, 16, 29, 32, 36, 39, 40, 43, 45, 52, 55, 57, 63, 64, 76, 78, 79, 97, 111, 118, 121, 127, 133, 136, 142, 142, 143, 153, 156, 163, 163, 168, 170, 175, 181, 187, 212, 213, 216, 217, 237, 239, 248, 252, 256, 256, 260, 264], "ζ = 1/2": [28, 28, 31, 31, 36, 36, 41, 41, 47, 47, 57, 58, 74, 75, 79, 79, 92, 92, 112, 112, 119, 119, 137, 137, 140, 140, 149, 149, 160, 161, 167, 167, 168, 168, 182, 183, 213, 213, 217, 218, 238, 238, 248, 249, 256, 256, 261, 261]}, "(0, ζ, 0)": {"ζ = 0": [0, 0, 0, 29, 33, 40, 42, 43, 46, 47, 47, 55, 59, 62, 72, 77, 79, 97, 115, 119, 126, 128, 131, 134, 139, 143, 144, 155, 157, 159, 162, 171, 172, 178, 181, 189, 210, 212, 214, 216, 238, 240, 244, 247, 254, 258, 259, 275], "ζ = 1/4*": [15, 16, 30, 36, 38, 39, 40, 41, 43, 44, 51, 57, 57, 61, 71, 78, 81, 94, 113, 119, 123, 129, 132, 134, 139, 143, 144, 156, 157, 160, 162, 171, 173, 177, 181, 188, 210, 212, 214, 215, 236, 240, 244, 248, 255, 257, 260, 276], "ζ = 1/2": [22, 27, 31, 33, 35, 35, 37, 40, 42, 53, 55, 60, 62, 67, 70, 76, 81, 87, 112, 112, 127, 129, 133, 134, 137, 141, 149, 152, 160, 161, 162, 171, 174, 175, 181, 186, 209, 212, 214, 215, 235, 239, 244, 249, 256, 256, 261, 277]}, "(0, 0, ζ)": {"ζ = 0": [0, 0, 0, 29, 33, 40, 42, 43, 46, 47, 47, 55, 59, 62, 72, 78, 79, 94, 115, 119, 126, 128, 131, 134, 139, 143, 144, 156, 157, 159, 162, 172, 173, 178, 182, 189, 210, 212, 215, 216, 238, 240, 244, 247, 257, 257, 266, 268], "ζ = 1/4*": [17, 19, 29, 32, 37, 42, 43, 45, 46, 48, 49, 50, 58, 60, 72, 73, 75, 99, 119, 122, 122, 127, 130, 133, 135, 139, 148, 158, 161, 162, 164, 170, 172, 175, 183, 187, 211, 212, 216, 216, 237, 239, 245, 247, 259, 259, 266, 267], "ζ = 1/2": [26, 26, 32, 32, 37, 37, 43, 43, 48, 48, 51, 51, 58, 58, 71, 71, 94, 94, 118, 118, 125, 125, 126, 126, 137, 137, 155, 155, 164, 164, 170, 170, 171, 171, 185, 185, 211, 211, 217, 217, 237, 237, 246, 246, 262, 262, 266, 266]}}, "density_of_states": {"bin_width_cm-1": 20, "percent_of_modes": [0, 12, 13, 8, 3, 6, 10, 8, 11, 4, 8, 4, 8, 4]}, "mean_frequency_cm-1": 136, "mean_frequency_by_element_cm-1": {"Ag": 74, "Fe": 170, "Ge": 189, "Se": 145}, "debye_temperature_of_the_mean_frequency_K": 260, "widest_gap_cm-1": 20, "branch_groups": [{"branches": 36, "range_cm-1": [0, 189], "kinetic_energy_percent": {"Se": 54, "Ag": 33}}, {"branches": 4, "range_cm-1": [209, 218], "kinetic_energy_percent": {"Fe": 57, "Se": 41}}, {"branches": 8, "range_cm-1": [235, 277], "kinetic_energy_percent": {"Ge": 45, "Se": 38, "Fe": 17}}], "zero_point_energy_meV_per_atom": 25.2, "vibrational_free_energy_meV_per_atom": {"50 K": 24, "100 K": 17, "200 K": -9, "298 K": -47, "600 K": -206, "1000 K": -476}, "vibrational_entropy_J_per_K_mol_atoms": {"50 K": 7.9, "100 K": 17.8, "200 K": 32.0, "298 K": 41.3, "600 K": 58.3, "1000 K": 71.0}, "isochoric_heat_capacity_J_per_K_mol_atoms": {"50 K": 10.5, "100 K": 17.8, "200 K": 22.6, "298 K": 23.8, "600 K": 24.7, "1000 K": 24.8}, "isochoric_specific_heat_at_298_K_J_per_g_K": 0.289, "mean_on_site_force_constant_N_per_m": {"Ag": 48, "Fe": 112, "Ge": 184, "Se": 117}, "rms_displacement_along_one_axis_at_298_K_Å": {"Ag": 0.181, "Fe": 0.128, "Ge": 0.113, "Se": 0.128}, "rms_displacement_along_one_axis_at_0_K_Å": {"Ag": 0.055, "Fe": 0.05, "Ge": 0.043, "Se": 0.046}, "rms_displacement_by_axis_at_298_K_Å": {"Ag": {"a": 0.203, "b": 0.173, "c": 0.163}, "Fe": {"a": 0.12, "b": 0.136, "c": 0.127}, "Ge": {"a": 0.111, "b": 0.115, "c": 0.111}, "Se": {"a": 0.134, "b": 0.125, "c": 0.125}}}, "measured": ["Measured on Ag2FeGeSe4 (phase not stated): standard entropy 327.3 J/(mol K) (298 K, second of two phase regions, EMF of galvanic cells)."], "ground_state": {"method": "r²SCAN", "program": "dft", "energy_above_hull_meV_per_atom": 19, "magnetic_order": "antiferromagnetic"}, "notes_on_the_results": {"notes": ["Those differ slightly, which adds to the error of any difference between the runs, and can by itself fail a check.", "The zone's boundary is listed only where a wave doubles the cell. The softest mode there has 43% of its kinetic energy on Ag and 42% on Se, and moves the atoms mostly along a. Ag moves furthest.", "The forces are those of its calculated antiferromagnetic order at 0 K.", "The remaining notes are on the crystal's structure and ground state.", "Without a U, the gap in r²SCAN of a compound with moments on an open d shell can be several times too narrow."]}, "run_times": {"this_property": ["r²SCAN single point, 75 runs (32 atoms, 96 k-points, spin-polarised): 1.8 to 7.0 min each on 16 vCPUs (AMD EPYC), summing to 4.3 h.", "r²SCAN single point, 145 runs (64 atoms, 48 k-points, spin-polarised): 2.1 to 5.2 min each on 32 vCPUs, summing to 8.7 h.", "PBEsol+U single point, 2 runs (32 atoms, 16 k-points, spin-polarised): 69 to 73 s each on 4 vCPUs (AMD EPYC).", "PBEsol+U single point, 2 runs (32 atoms, spin-polarised): 64 s (54 k-points) and 71 s (64 k-points) on 16 vCPUs (AMD EPYC).", "PBEsol+U search for the lowest filling of the orbitals (32 atoms, 4 k-points, spin-polarised, light settings): 79 s on 16 vCPUs (AMD EPYC).", "PBEsol+U relaxation (32 atoms, 24 k-points, spin-polarised, 6 steps): 84 s on 16 vCPUs (AMD EPYC).", "PBEsol+U single point with band energies, 2 runs (32 atoms, 54 k-points, spin-polarised): 1.8 min (bands at 5 k-points) and 3.9 min (bands at 84 k-points) on 16 vCPUs (AMD EPYC).", "PBEsol+U DFPT permittivity and Born charges with their ground state (32 atoms, 54 k-points, spin-polarised): 5.9 h on 32 vCPUs (Intel Xeon).", "PBEsol+U DFPT permittivity and Born charges with their ground state (32 atoms, 210 k-points, further k-points of its own for the field's response, spin-polarised): 1.9 h on 32 vCPUs (AMD EPYC).", "phonopy, phonon spectrum and thermal properties from given force constants (16 atoms): 4 s on 4 vCPUs (AMD EPYC).", "phonopy, phonon density of states from given force constants (16 atoms): 3 s on 4 vCPUs (AMD EPYC).", "phonopy, phonon dispersion from given force constants (16 atoms): 2 s on 4 vCPUs (AMD EPYC).", "Together these used 597 vCPU-hours."]}}